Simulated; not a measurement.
{"formula": "CoMn2O6", "space_group": "P-31m", "property": "effective masses", "method": {"name": "r²SCAN+U+rVV10 without spin–orbit coupling or phonons, as the bare bands' conductivity masses, averaged over each edge's carriers at 300 K", "program": "The DFT code and BoltzTraP2 26.3.1", "known_error": "We have no test on magnets, whose masses depend strongly on the functional and the U."}, "notes": ["A carrier's mass is the harmonic mean over directions.", "The distance to the next band is the least at one k-point, among the states within 0.1 eV of the edge.", "A density-of-states mass is that of one band with both spins which would hold as many carriers.", "The moments are held in their order, which a real crystal may have lost at 300 K. Another order, even of nearly the same energy, can halve or double a heavy mass.", "These masses can depend strongly on the U, and with the same U two codes differed by a quarter in one of our tests. Real carriers in such a crystal may hop as small polarons, which are left out.", "Coordinates of k are in the reciprocal axes of the conventional cell.", "The remaining notes are on the crystal's structure and ground state.", "In our tests on oxides, the gap in r²SCAN with a U missed measured ones by 0.5 eV on average, and was about as often too wide as too narrow.", "r²SCAN+U+rVV10 can choose the wrong magnetic order, or give one to a crystal that really has none."], "caution": "Some of these results are doubtful; see the notes after them.", "structure": {"cell": {"a": 4.924, "c": 4.412}, "sites": [["Co", "1a", 0, 0, 0], ["Mn", "2c", "1/3", "2/3", 0], ["O", "6k", 0.3308, 0, 0.2141]], "relaxed_in": "r²SCAN+U+rVV10 (U = 2.3 eV on Co and 1.7 eV on Mn)", "starting_structure": "a calculated one from the Alexandria database"}, "values": {"electron_mass_mₑ": 1.6, "electron_masses_by_direction_mₑ": {"in the ab plane": 1.7, "along c": 1.4}, "electron_density_of_states_mass_mₑ": 2.6, "effective_density_of_conduction_states_at_300_K_per_cm3": 1e+20, "conduction_bottom_at": "near k = (0.63, −0.28, 0.32)", "distance_to_the_next_conduction_band_of_its_spin_eV": 0.0, "distance_to_the_conduction_bottom_of_the_other_spin_eV": 0.15, "hole_mass_mₑ": 2.4, "hole_masses_by_direction_mₑ": {"in the ab plane": 2.4, "along c": 2.6}, "hole_density_of_states_mass_mₑ": 8.3, "effective_density_of_valence_states_at_300_K_per_cm3": 6e+20, "valence_top_at": "near k = (0.38, 0, 0)", "distance_to_the_next_valence_band_of_its_spin_eV": 0.0, "distance_to_the_valence_top_of_the_other_spin_eV": 0.13}, "ground_state": {"method": "r²SCAN+U+rVV10", "program": "dft", "energy_above_hull_meV_per_atom": 124, "magnetic_order": "ferromagnetic"}, "notes_on_the_results": {"notes": ["HSE06 puts the conduction bottom at Γ, so the electrons' masses may differ from these."]}, "run_times": {"this_property": ["r²SCAN+U+rVV10 single point with band energies, 6 runs (9 atoms, 640 k-points, spin-polarised): from 9 s (bands at 2 k-points) to 35 s (bands at 320 k-points) on 16 vCPUs (Intel Xeon), summing to 2.0 min.", "BoltzTraP2, band interpolation and Boltzmann transport (9 atoms, 8 bands, 591 irreducible k-points): 15 s on 4 vCPUs (AMD EPYC).", "Together these used 33 vCPU-minutes."]}}